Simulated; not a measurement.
{"formula": "LaWB4", "space_group": "Pbam", "property": "relaxed structure and formation energy", "method": {"name": "r²SCAN", "program": "dft", "known_error": "On alloys and other crystals with few anions or none in our tests, it missed measured formation enthalpies by 0.05 eV per atom and volumes by 1.5% on average. Its competing phases and elements may have used any of our builds. Put on one zero, their energies agreed within 0.13 meV per atom in nine of ten, but about one magnetic run in fifty ended in another state."}, "notes": ["A learned potential took the relaxation's first steps, and DFT finished it. No distortion of lower symmetry was looked for, except any that an order of spins or orbitals brings, so the crystal may be unstable against one.", "The values with spin–orbit coupling rest on a further run, with no atom moved. All the others leave it out.", "The hull is built from a list of measured and predicted phases of these elements, in the same method. Most of those were relaxed by a learned potential and then loosely by DFT, which in a few left the potential's cell as it was.", "In our tests the cohesive energies of 22 transition metals missed by 0.4 eV per atom on average, and a compound carries its elements' errors in proportion.", "A label such as B1 counts that element's sites, in the structure's order.", "Our list of phases has no other structure of this formula, so none was compared.", "In an intermetallic compound, boride, carbide or silicide of a transition metal, the gap in r²SCAN can be too wide as well as too narrow."], "caution": "Some of these results are doubtful; see the notes after them.", "values": {"formation_energy_eV_per_atom": -0.487, "energy_above_hull_meV_per_atom": 34, "cohesive_energy_eV_per_atom": 6.6, "band_gap_eV": 0.33, "gap_is_direct": false, "least_direct_gap_eV": 0.4, "density_g_per_cm3": 8.74, "volume_Å3_per_atom": 11.59, "magnetic_order": "none", "formation_energy_with_spin_orbit_eV_per_atom": -0.479, "band_gap_with_spin_orbit_eV": 0.33, "least_direct_gap_with_spin_orbit_eV": 0.41, "dimensions_of_bonding": 3, "is_polar": false, "nearest_neighbours_Å": {"B–B": 1.75, "W–B": 2.41, "La–B": 2.79}, "neighbours": {"La": "14 B at 2.79 to 2.91 Å, 4 W (2 at 3.19 and 2 at 3.21 Å) and 5 La (2 at 3.75, 2 at 3.90 and 1 at 3.92 Å)", "W": "10 B at 2.41 to 2.45 Å, 1 W at 2.50 Å and 4 La (2 at 3.19 and 2 at 3.21 Å)", "B1": "3 B (1 at 1.79, 1 at 1.86 and 1 at 1.99 Å), 2 W at 2.45 Å and 4 La (2 at 2.85 and 2 at 2.91 Å)", "B2": "3 B (1 at 1.75 and 2 at 1.79 Å), 4 W at 2.42 Å and 2 La at 2.79 Å", "B3": "3 B (1 at 1.79, 1 at 1.86 and 1 at 1.92 Å), 2 W at 2.44 Å and 4 La (2 at 2.87 and 2 at 2.89 Å)", "B4": "3 B (2 at 1.86 and 1 at 1.99 Å), 2 W at 2.41 Å and 4 La (2 at 2.88 and 2 at 2.90 Å)"}, "lowest_mixture_of_other_formulas": [{"formula": "LaB4", "space_group": "P4/mbm", "share_of_atoms": 0.729, "formation_energy_eV_per_atom": -0.623, "structure_is_from": "the Materials Project"}, {"formula": "W2B", "space_group": "I4/mcm", "share_of_atoms": 0.25, "formation_energy_eV_per_atom": -0.266, "structure_is_from": "the Materials Project"}, {"formula": "La", "share_of_atoms": 0.021}], "energy_above_that_mixture_meV_per_atom": 34}, "structure": {"cell": {"a": 6.187, "b": 11.986, "c": 3.75}, "sites": [["La", "4g", 0.1238, 0.1507, 0], ["W", "4g", 0.1256, 0.4182, 0], ["B", "4h", 0.0238, 0.6878, 0.5], ["B", "4h", 0.1109, 0.5452, 0.5], ["B", "4h", 0.1418, 0.9674, 0.5], ["B", "4h", 0.224, 0.8182, 0.5]], "relaxed_in": "r²SCAN", "before_relaxation": {"source": "a calculated one from the Alexandria database", "space_group": "Pbam", "cell": {"a": 6.186, "b": 11.983, "c": 3.754}, "sites": [["La", "4g", 0.1237, 0.1508, 0], ["W", "4g", 0.127, 0.4175, 0], ["B", "4h", 0.0242, 0.6886, 0.5], ["B", "4h", 0.1112, 0.5454, 0.5], ["B", "4h", 0.1407, 0.9674, 0.5], ["B", "4h", 0.2224, 0.8173, 0.5]]}}, "notes_on_the_results": {"notes": ["With a gap as narrow as this crystal's, r²SCAN can put the wrong valley lowest, as it does in Ge.", "The formation energy is relative to double hcp La, bcc W and α-rhombohedral B.", "The relaxed crystal is itself among the listed phases, one built by analogy with a form of TbWB₄.", "No moments survive from a start with parallel spins.", "The band gap is indirect, from a point near k = (0.45, 0.08, 0) to a point near k = (0.42, 0, 0.1). At their nearest, the two edges' k-points lie 0.17 Å⁻¹ apart. The least direct gap lies at a point near k = (0.45, 0, 0). Here k is in the reciprocal axes of the conventional cell."]}, "run_times": {"relaxation_and_ground_state": ["The learned potential PET-MAD, first guess at the structure, which DFT may not use (24 atoms): 9 s on 4 vCPUs (AMD EPYC).", "r²SCAN single point, 4 runs (24 atoms): from 12 s (60 k-points, light settings) to 25 s (32 k-points, spin-polarised) on 4 vCPUs (AMD EPYC), summing to 69 s.", "r²SCAN single point, 2 runs (24 atoms): 10 s (150 k-points) and 11 s (192 k-points) on 16 vCPUs (AMD EPYC).", "r²SCAN relaxation (24 atoms, 64 k-points, 6 steps): 14 s on 16 vCPUs (AMD EPYC).", "r²SCAN single point with band energies, 3 runs (24 atoms, 80 k-points): from 9 s (bands at 35 k-points) to 17 s (bands at 110 k-points) on 16 vCPUs (AMD EPYC), summing to 37 s.", "r²SCAN single point with band energies (24 atoms, 80 k-points, bands at 10 k-points): 23 s on 4 vCPUs (AMD EPYC).", "r²SCAN+SOC single point with band energies (24 atoms, 60 k-points, bands at 16 k-points): 19 s on 16 vCPUs (AMD EPYC).", "Together these used 31 vCPU-minutes."]}}